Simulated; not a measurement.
{"film": "amorphous In–Ga–Zn oxide (In:Ga:Zn = 1:1:2)", "defect": "one added H", "method": "Plane-wave PAW DFT in VASP 6.6.1, with the potentials In_d, Ga_d_GW, Zn, O and H, at 450 eV, in a periodic amorphous cell of about 72 metal atoms, made self-consistent at the one k-point (¼, ¼, ¼). Each run begins with a rough one in PBEsol, which in a charged cell gives a BRMIX warning, as it starts from neutral atoms. Every run is a single point at a structure that r²SCAN relaxed in our DFT code, in a cell that a learned potential had quenched. A defect's structure is a minimum from a search about one site. It needn't be the lowest there, nor its charge the stable one. The cell has one defect for about 100 O, and a uniform background cancels any charge. Its O are matched to the perfect film's by the least movement, which also names any vacant site, and a distance from the defect is from the nearest of that site and its H. r²SCAN and LAK are meta-GGAs, and HSE06 is a screened hybrid. A quadrupole coupling, as NMR sees it, is C_Q = eQV_zz/h, where V_zz is the largest principal value in size of the electric field gradient at the nucleus, with the atoms at rest and no spin. η is that tensor's asymmetry, from 0 to 1, and near 1 the sign of C_Q means little. Q is 2.85783 for ²H, −25.58 for ¹⁷O, 772 for ¹¹⁵In, 107 for ⁷¹Ga and 122 for ⁶⁷Zn, in mb (Pyykkö, Mol. Phys. 116, 1328, 2018), the last good to 8%. The cores are frozen, so their polarisation is left out. The atoms described are any H, any hydroxyl's O, the nearest metal to any H on metal and, where electrons are trapped, the nearby metal or pair of metals whose spheres gain most s electrons in r²SCAN. Beside an H, those must also match the metals that hold the electrons in our DFT code. If that leaves no O or no metal, the most changed one is added, which is that within 4 Å whose 1s level the defect moves most, up or down. In, Ga and Zn count as bonded to O within 2.65, 2.35 and 2.5 Å, and to H within 2.45, 2.2 and 2.25, and H to O within 1.3.", "film's_making": "The film is modelled by 8 cubic, periodic and stoichiometric cells of 162 atoms, with no surface and no hydrogen of their own. A learned potential cooled each from a melt, at 30 K/ps from 1,900 to 700 K, at no pressure. Most compositions were cooled more slowly, but those like this one then tend to crystallise. r²SCAN relaxed the cells to zero pressure, though a cube keeps a shear stress of about 1 GPa, and aged them: it put a vacancy (neutral, and +2) or a proton at each O, or a hydride beside each metal atom, relaxed, undid that and relaxed again, and kept any form that was over 0.04 eV lower with no O–O or metal–metal bond. A wider search can still find lower ones. A sputtered or ALD film isn't made so, and its structure may differ.", "known_errors": "Against PySCF's r²SCAN with all electrons in 11 small molecules, the gradients at In, Ga and Zn were on average 10 to 12% too small with the usual potentials, and 2 to 4% with semicore ones, which free the next s and p shells. With either they were about 4% too small at O, and 3% too large at H. In four cells of amorphous InGaZnO₄, semicore potentials raised In's by 10%, Ga's by 9% and Zn's by 4%. No value here is corrected for that. In five defects' cells with the usual potentials, a cutoff of 600 eV or four k-points moved an element's in r²SCAN by under 1% on average. No larger cell was tried, and no second code has repeated a film.", "lab_check": "Against seven measured couplings of Zn, Ga and O in crystalline oxides and hydroxides, r²SCAN's median miss was 20%, which misses our bar of 15%, LAK's 20% and HSE06's 18%. r²SCAN's were 20 to 26% too small at three Ga, 43% at the one Zn, and up to 17% too large at three O. With semicore potentials, which we tried afterwards, its median miss was 18%. We found none at In or H, or in a film.", "series": "Quadrupole couplings: added H atoms in amorphous In–Ga–Zn oxide (In:Ga:Zn = 1:1:2)", "cell": {"name": "cell 6, site 120", "atoms_with_no_defect": "In18 Ga18 Zn36 O90", "side_Å": 12.8, "film's_density_g/cm³": 5.67}, "charge": "−1", "hydrogen_is": "a hydroxyl", "atoms_within_4_Å_of_the_defect_or_described_below,_by_their_numbers_in_this_cell,_xyz_in_Å": "H 162: 0.00 0.00 0.00; O 129: 0.15 0.98 0.15; O 103: -0.51 -1.44 -0.57; Zn 66: -1.57 1.93 0.30; Zn 45: -2.37 -0.90 -0.21; Zn 69: 0.11 -1.08 -2.41; Ga 18: 0.94 1.97 -1.60; O 76: -2.23 -0.13 1.54; In 10: 2.00 1.44 1.29; O 160: -0.18 0.93 -2.69; Zn 54: -0.82 -0.75 2.66; O 146: 0.89 0.36 2.75; O 85: 2.54 1.36 -0.71; O 120: -2.68 0.89 -1.12; Zn 40: 2.93 -0.51 -1.10; Zn 51: -0.66 -3.24 -0.08; O 159: -0.24 3.29 -0.88; O 98: 2.01 -1.41 -2.50; In 8: 2.55 -2.53 0.72; Ga 28: -1.95 1.42 -2.77; O 113: -1.66 2.67 2.17", "about_this_form": ["Its H is bonded as at charge +1, and metals nearby trap the two further electrons. Except in Ga-rich films with no In, such forms nearly always lie over their site's form at +1 in HSE06, even with the Fermi level at the conduction edge.", "The film doesn't go back once this defect is undone, so its changes include a lasting rearrangement."], "nuclei": [{"nucleus": "²H of atom 162", "is": "a hydroxyl's H", "neighbours_(and_how_many_O_each_metal_has)": "nearest O at 1.000 and 1.63 Å; its O has Zn at 1.97 Å (6 O), Ga at 2.17 Å (5 O), In at 2.22 Å (5 O)", "C_Q_MHz": {"r²SCAN": 0.188, "LAK": 0.185, "HSE06": 0.188}, "η": {"r²SCAN": 0.03, "LAK": 0.04, "HSE06": 0.03}}, {"nucleus": "¹⁷O of atom 129", "is": "a hydroxyl's O", "neighbours_(and_how_many_O_each_metal_has)": "Zn at 1.97 Å (6 O), Ga at 2.17 Å (5 O), In at 2.22 Å (5 O); H at 1.000 Å", "from_the_defect_Å": 1.0, "in_the_perfect_film": "Zn at 1.93 Å (4 O), In at 2.13 Å (6 O), Zn at 2.15 Å (5 O), In at 2.45 Å (5 O)", "moved_from_there_Å": 3.37, "in_the_perfect_film_in_r²SCAN": {"C_Q_MHz": -3.45, "η": 0.81}, "C_Q_MHz": {"r²SCAN": -4.62, "LAK": -4.91, "HSE06": -4.62}, "η": {"r²SCAN": 0.53, "LAK": 0.47, "HSE06": 0.55}}, {"nucleus": "¹¹⁵In of atom 8", "is": "a metal with a share of the trapped electrons", "neighbours": "O at 2.17, 2.18 and 2.28 Å; nearest metal Zn at 2.75 Å", "from_the_defect_Å": 3.66, "in_the_perfect_film": "O at 2.12, 2.13, 2.15, 2.21, 2.34 and 2.35 Å; nearest metal Zn at 2.96 Å", "moved_from_there_Å": 1.0, "s_electrons_gained_in_r²SCAN": 0.24, "in_the_perfect_film_in_r²SCAN": {"C_Q_MHz": -222, "η": 0.58}, "C_Q_MHz": {"r²SCAN": -386, "LAK": -392, "HSE06": -407}, "η": {"r²SCAN": 0.38, "LAK": 0.37, "HSE06": 0.38}}], "other_atoms_within_4_Å": {"columns": "the atom (and its neighbours), its distance from the defect in Å, C_Q in MHz in the perfect film in r²SCAN, the same here in r²SCAN, LAK and HSE06, and η here in r²SCAN", "rows": ["O 103 (Zn3, was Zn4) 1.63 -2.15 -2.82 -2.68 -2.89 0.81", "Zn 66 (6 O, was 5 O) 2.51 18.9 19.4 19.9 19.6 0.38", "Zn 45 (4 O, was 5 O) 2.54 -18.8 -18.4 -18.7 -18.9 0.91", "Zn 69 (4 O) 2.65 -9.2 8.3 8.6 8.6 0.92", "Ga 18 (5 O, was 4 O) 2.71 -11.0 -10.8 -10.8 -11.2 0.12", "O 76 (InZn3) 2.71 -2.40 4.22 4.00 4.33 0.23", "In 10 (5 O) 2.78 -250 249 244 262 0.89", "O 160 (Ga2Zn) 2.85 5.85 5.90 5.56 6.02 0.52", "Zn 54 (4 O) 2.88 23.9 -27.4 -27.8 -28.8 0.79", "O 146 (In2Zn2) 2.92 -1.18 4.01 3.71 4.22 0.48", "O 85 (InGaZn) 2.97 5.19 4.92 4.64 5.00 0.22", "O 120 (GaZn3) 3.04 -1.59 -1.68 -1.60 -1.77 0.52", "Zn 40 (3 O, was 4 O) 3.17 -20.7 -19.3 -19.0 -19.7 0.20", "Zn 51 (4 O) 3.31 21.9 22.1 22.5 22.8 0.78", "O 159 (InGaZn2) 3.41 -1.86 3.81 3.60 3.91 0.56", "O 98 (GaZn2) 3.51 4.58 4.63 4.22 4.89 0.84", "Ga 28 (4 O) 3.67 -13.9 -16.1 -16.1 -16.9 0.16", "O 113 (In2Zn2) 3.82 -2.28 -2.24 -2.00 -2.40 0.71"]}, "run_times": ["r²SCAN ground state, with core levels and field gradients, in VASP, 2 runs (162 to 163 atoms): 575 to 618 s each on 16 vCPUs (AMD EPYC, Intel Xeon).", "LAK ground state, with core levels and field gradients, in VASP (163 atoms): 718 s on 16 vCPUs (Intel Xeon).", "HSE06 ground state, with core levels and field gradients, in VASP (163 atoms): 2,465 s on 16 vCPUs (Intel Xeon)."]}